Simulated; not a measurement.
{"formula": "Cu2GaAlTe4", "space_group": "I-4", "property": "surface energy and band edges", "of": {"face": "(1 0 1)", "terminations": ["Te, with Ga at 0.73 Å beneath it as cut", "Cu, with Te at 0.67 Å, Cu at 1.34 Å, Te at 1.95 Å and Al at 2.68 Å beneath it as cut"]}, "method": {"name": "r²SCAN+rVV10 on a slab, with HSE06 for the band edges that are marked so", "program": "dft", "known_error": "In our tests on ten faces, ionisation energies were on average 0.4 eV off in HSE06 and 0.8 in r²SCAN, and up to 1.1 and 1.7 too low (MgO), and seven faces' affinities 0.3 and 0.4 eV off on average, and up to 0.9 and 1.2; the surface energy is untested."}, "notes": ["The cut breaks 7.5 Cu–Te (2.56 Å) and 2.5 Ga–Te (2.64 Å) bonds per nm², for the two new faces together.", "The slab's two sides differ, so its energy and stress are their means, and any pair of numbers is in the order of the terminations.", "The slab is bare and stoichiometric. A learned potential (PET-OMat) chose its cut and starting positions, from which r²SCAN+rVV10 relaxed it, with its middle held. A reconstruction may have been missed.", "The remaining notes are on the crystal's structure and ground state.", "r²SCAN+rVV10 puts Cu's and Ag's filled d levels too high, so such a compound's gap is typically 0.6 to 1.1 eV too narrow, and can close.", "With spin–orbit coupling a gap in r²SCAN+rVV10 is usually too narrow, so it needn't be nearer the real one than the gap without."], "caution": "Some of these results are doubtful; see the notes after them.", "values": {"mean_surface_energy_J_per_m2": 0.55, "ionisation_energy_eV": [4.89, 4.85], "electron_affinity_eV": [3.92, 3.88], "ionisation_energy_hse06_eV": [5.27, 5.25], "electron_affinity_hse06_eV": [3.68, 3.66], "mean_tensile_surface_stress_averaged_over_directions_N_per_m": 0.3, "outer_atoms_move_out_from_slab_middle_A": [{"Te": -0.03}, {"Cu": -1.18}]}, "structure": {"cell": {"a": 6.009, "c": 11.95}, "sites": [["Cu", "2a", 0, 0, 0], ["Cu", "2c", 0, 0.5, 0.25], ["Ga", "2b", 0, 0, 0.5], ["Al", "2d", 0, 0.5, 0.75], ["Te", "8g", 0.2395, 0.2497, 0.1253]], "relaxed_in": "r²SCAN+rVV10", "starting_structure": "a calculated one from the Open Quantum Materials Database", "slab": {"atoms": 32, "thickness_A": 21.5, "surface_cell": {"a": 6.01, "b": 7.33, "gamma": 114.2}}}, "ground_state": {"method": "r²SCAN+rVV10", "program": "dft", "energy_above_hull_meV_per_atom": 1, "magnetic_order": "none"}, "notes_on_the_results": {"notes": ["Relaxing forms new Cu–Cu bonds of 2.66 Å.", "It moves Cu atoms by up to 1.5 Å, so the values are of a face that has rearranged, and may no longer end as it was cut.", "The values leave out spin–orbit coupling, which takes the crystal's gap from 0.98 to 0.82 eV, and can move both band edges.", "Another cut of this face gives 0.59 J/m², as the mean of its two sides."]}, "run_times": {"this_property": ["The learned potential PET-OMat, first guess at the structure, which DFT may not use (8 atoms): 8 s on 4 vCPUs (Intel Xeon).", "The learned potential PET-OMat, screening and relaxations of candidate slabs, 3 runs (at most 128 atoms): from 53 s (1 face) to 5.8 min (14 faces) on 16 vCPUs (AMD EPYC), summing to 8.2 min.", "r²SCAN+rVV10 single point, 16 runs (cell with vacuum): from 19 s (24 atoms, 9 k-points) to 4.8 min (24 atoms, 81 k-points) on 16 vCPUs, summing to 14 min.", "r²SCAN+rVV10 single point, 7 runs: from 9 s (8 atoms, 60 k-points) to 2.2 min (8 atoms, 891 k-points) on 4 vCPUs, summing to 4.1 min.", "r²SCAN+rVV10 relaxation in a fixed cell, 7 runs (cell with vacuum): from 30 s (24 atoms, 9 k-points, 4 steps) to 1.8 min (32 atoms, 36 k-points, 5 steps) on 16 vCPUs (AMD EPYC), summing to 5.7 min.", "r²SCAN+rVV10 relaxation in a fixed cell (24 atoms, 9 k-points, cell with vacuum, 5 steps): 2.0 min on 4 vCPUs (Intel Xeon 6975P-C).", "r²SCAN+rVV10 relaxation in a fixed cell (24 atoms, 36 k-points, cell with vacuum, 6 steps): 7 s on one H100 GPU.", "r²SCAN+rVV10 single point with band energies, 3 runs (bands at 20 k-points, cell with vacuum): from 53 s (32 atoms, 12 k-points) to 67 s (40 atoms, 9 k-points) on 16 vCPUs (AMD EPYC), summing to 3.0 min.", "r²SCAN+rVV10 single point with band energies, 2 runs (8 atoms, bands at 1 k-point): 8 s (32 k-points) and 10 s (75 k-points) on 4 vCPUs (AMD EPYC).", "HSE06 single point with band energies (8 atoms, 75 k-points, bands at 4 k-points): 38 s on 16 vCPUs (AMD EPYC).", "HSE06 single point, 4 runs (24 atoms, cell with vacuum): from 5.4 min (4 k-points) to 24 min (16 k-points) on 16 vCPUs (AMD EPYC), summing to 43 min.", "Together these used 20 vCPU-hours and 7 s of an H100.", "These runs were for 5 cuts of its faces together."]}}